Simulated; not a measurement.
{"formula": "HgCd3S4", "space_group": "P-43m", "property": "lattice thermal conductivity", "of": {"temperature_K": 300}, "method": {"name": "the phonons' Boltzmann equation with three-phonon, four-phonon and isotope scattering, and wave-like tunnelling between branches, on forces from r²SCAN+rVV10", "program": "The DFT code, phono3py 4.13 and FourPhonon 1.3, with our own scripts for the force constants", "known_error": "In our test of r²SCAN near 300 K on 44 crystals that are bonded in three dimensions, it lay typically 13% above single crystals' measured values and 50% above polycrystals', and one in ten was off by a factor of 2."}, "notes": ["Hg and Cd are ordered here on sites with like surroundings, over which a real sample may mix them at random. The conductivity is the ordered model's. Scattering by disorder is left out, so the disordered alloy's may be several times lower, above all where it mixes unlike masses.", "The conductivity is a mean over directions, for the perfect lattice as it is at 0 K, whether or not that survives to this temperature.", "The force constants were fitted to the forces in 78 randomly displaced supercells, with Born charges found by perturbation theory with r²SCAN.", "The strongest bonds set the cubic forces' share, which says little of a loosely held atom.", "The carriers' medians are weighted by the heat that each mode carries, and that of the free path needn't be the product of the other two. These medians follow whichever modes still carry the heat, so more scattering can raise them.", "Branches are counted from the lowest at each wavevector.", "The phonons' mesh has 1,331 wavevectors, and a listed mode's share of the heat is that of all its equivalent wavevectors together. The modes nearest Γ also stand for the longer waves that the mesh misses, so their shares, and those of the lowest frequencies, depend on the mesh. The four-phonon rates are sampled at random, so the lifetime and share of a mode that is scattered mostly that way can be far off.", "Tunnelling between branches is in the conductivity, and is left out of the shares of the heat and of the medians.", "The grains' walls are taken to scatter every phonon.", "Wavevectors q are in the reciprocal axes of the conventional cell.", "The values leave out spin–orbit coupling.", "The remaining notes are on the crystal's structure and ground state.", "Without spin–orbit coupling, a narrow gap in r²SCAN+rVV10 of a compound of Sb, Te, Hg or Tl can be too wide as well as too narrow."], "caution": "Some of these results are doubtful; see the notes after them.", "values": {"conductivity_W_per_m_K": 2.1, "isotopically_pure_conductivity_W_per_m_K": 2.1, "conductivity_in_100_nm_grains_W_per_m_K": 1.6, "frequency_below_which_heat_is_carried_in_100_nm_grains_cm-1": {"50%": 53, "90%": 119}, "percent_of_heat_by_the_lowest_three_branches_in_100_nm_grains": 25, "lattice_thermal_diffusivity_mm2_per_s": 1.3, "isochoric_heat_capacity_MJ_per_m3_K": 1.53, "heat_carriers": {"median_free_path_nm": 12, "median_speed_km_per_s": 1.5, "median_lifetime_ps": 8.9, "percent_of_heat_capacity_that_carries_half_the_heat": 3.7}, "frequency_below_which_heat_is_carried_cm-1": {"50%": 48, "90%": 115}, "percent_of_heat_by_frequency_cm-1": {"0 to 20": 25, "20 to 40": 13, "40 to 60": 28, "60 to 80": 11, "80 to 100": 8, "100 to 120": 9, "120 to 140": 5, "over 140": 3}, "percent_of_heat_by_branch": {"1": 17, "2": 13, "3": 6, "4": 2, "5": 5, "6": 11, "7 to 24": 46}, "modes_that_carry_the_most_heat": [{"branch": 2, "at": "q = (1/11, 0, 0)", "equivalent_wavevectors": 6, "frequency_cm-1": 10, "speed_km_per_s": 1.8, "lifetime_ps": 130, "percent_of_heat": 3.7}, {"branch": 1, "at": "q = (1/11, 0, 0)", "equivalent_wavevectors": 6, "frequency_cm-1": 10, "speed_km_per_s": 1.8, "lifetime_ps": 130, "percent_of_heat": 3.7}, {"branch": 2, "at": "q = (1/11, 1/11, 0)", "equivalent_wavevectors": 12, "frequency_cm-1": 17, "speed_km_per_s": 2.0, "lifetime_ps": 57, "percent_of_heat": 3.4}, {"branch": 3, "at": "q = (1/11, 0, 0)", "equivalent_wavevectors": 6, "frequency_cm-1": 19, "speed_km_per_s": 3.5, "lifetime_ps": 29, "percent_of_heat": 3.1}, {"branch": 1, "at": "q = (2/11, 1/11, 0)", "equivalent_wavevectors": 24, "frequency_cm-1": 16, "speed_km_per_s": 1.7, "lifetime_ps": 40, "percent_of_heat": 2.8}, {"branch": 1, "at": "q = (2/11, 1/11, 1/11)", "equivalent_wavevectors": 24, "frequency_cm-1": 19, "speed_km_per_s": 1.5, "lifetime_ps": 36, "percent_of_heat": 2.0}, {"branch": 1, "at": "q = (1/11, 1/11, 0)", "equivalent_wavevectors": 12, "frequency_cm-1": 8, "speed_km_per_s": 1.1, "lifetime_ps": 100, "percent_of_heat": 2.0}, {"branch": 9, "at": "q = (3/11, 2/11, 1/11)", "equivalent_wavevectors": 48, "frequency_cm-1": 75, "speed_km_per_s": 3.0, "lifetime_ps": 3.7, "percent_of_heat": 1.5}], "heat_capacity_weighted_anharmonic_linewidth_percent_of_frequency": 2.5, "that_linewidth_without_four_phonon_scattering_percent": 1.5, "cubic_forces_at_classical_thermal_displacements_percent_of_harmonic": 24, "four_phonon_percent_of_heat_carrying_phonons_scattering": 42, "tunnelling_percent_of_conductivity": 6}, "structure": {"cell": {"a": 5.861}, "sites": [["Hg", "1a", 0, 0, 0], ["Cd", "3c", 0, 0.5, 0.5], ["S", "4e", 0.2518, 0.2518, 0.2518]], "relaxed_in": "r²SCAN+rVV10", "starting_structure": "a calculated one from the Alexandria database"}, "ground_state": {"method": "r²SCAN+rVV10", "program": "dft", "energy_above_hull_meV_per_atom": 15, "magnetic_order": "none"}, "notes_on_the_results": {"notes": ["The conductivity would be 116% higher without four-phonon scattering, and 3% lower in the relaxation-time approximation. The rise without four-phonon scattering is more than those collisions' share suggests, partly since it rests on modes with little other scattering, which are sampled coarsely.", "Our own correction for the longest sound waves, which phono3py's mesh samples poorly, gives 7% of the conductivity.", "Tunnelling isn't calculated again for the mean values without four-phonon scattering, with one isotope of each element and in grains, but is held at 0.12 W/(m K).", "By the fitted force constants, the lowest optical mode at Γ is 31 cm⁻¹, with 50% of its kinetic energy on Hg and 40% on Cd; and the lowest mode of the waves that double the cell, at R, is 24 cm⁻¹, with 75% of its kinetic energy on Hg and 16% on Cd. Under 40 cm⁻¹ the fit can be off by tens of cm⁻¹, and can hide a weak instability.", "A separate calculation of its harmonic spectrum, by frozen waves, found no imaginary mode at its own wavevectors."]}, "run_times": {"this_property": ["Drawing of randomly displaced supercells: 1 s on 4 vCPUs (AMD EPYC).", "r²SCAN+rVV10 single point, 56 runs: from 9 s (40 atoms, 6 k-points) to 19 s (40 atoms, 9 k-points) on 16 vCPUs (AMD EPYC), summing to 11 min.", "r²SCAN+rVV10 single point, 26 runs: from 14 s (24 atoms, 2×2×2 k-mesh) to 24 s (40 atoms, 4 k-points) on 4 vCPUs (AMD EPYC), summing to 9.1 min.", "r²SCAN DFPT permittivity and Born charges with their ground state (8 atoms, 108 k-points, 500-point k-mesh for the density and further k-points of its own for the field's response): 65 s on 4 vCPUs (AMD EPYC).", "phono3py and FourPhonon, phonon Boltzmann transport with three-phonon scattering and randomly sampled four-phonon processes, after a fit of force constants to given forces (8 atoms, 1,331 three-phonon q-points): 67 s on 16 vCPUs (AMD EPYC).", "Together these used 4.0 vCPU-hours."]}}